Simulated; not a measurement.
{"formula": "Na3IrBr6", "space_group": "P2_1/c", "property": "orbital make-up of the electronic states", "method": {"name": "r²SCAN+rVV10, with Löwdin's projections of the states", "program": "our DFT code", "known_error": "In our tests on 61 crystals, our DFT code and VASP agreed within 0.05 eV on a centre and 1 point on a share nine times in ten, but another choice of orbitals often changes a share by 10 to 60% of itself, and typically moves a centre by 0.1 eV, or by 0.3 for an early metal's d and 0.7 for a metal's p."}, "notes": ["Our DFT code projects the states on free atoms' orbitals, made orthogonal by Löwdin's method, and our own script averages over energy, so counts and shares are approximate.", "A shell's centre is the mean energy of the middle 80% of its filled states, over all its element's atoms, and its marks are the means around their 10% and 90% points. Its count includes its share of the bonds, so a formally empty shell has one too.", "Energies are from the valence-band top, and states are counted down to −12 eV, or −17 for Br 4p. A shell may have gaps between its marks, so its centre is a mean and needn't be a level. Weight in a distant band can pull a mark far out, and the centre too.", "The shares of the highest filled and the lowest empty state are means over any states that are degenerate with them. Those within 0.3 eV can differ, since a flatter band nearby can outweigh that state.", "The rest of the states lies in shells that aren't named, such as most elements' outer s, or in no orbital, as between the atoms. Most metals' empty p shells aren't projected on, so their neighbours' counts and shares take in part of that weight.", "These states are calculated without spin–orbit coupling, which would split Br 4p and Ir 5d.", "The remaining notes are on the crystal's structure and ground state.", "In our tests on compounds of Rh, Ir, Pd, Pt or Au with oxygen or a halogen, the gap in r²SCAN+rVV10 was typically 30 to 50% narrower than HSE06's, which may itself be too wide."], "values": {"filled_shells": {"Ir 5d": {"electrons_per_atom": 7.6, "centre_eV": -2.16, "lower_mark_eV": -4.5, "upper_mark_eV": -0.2}, "Br 4p": {"electrons_per_atom": 5.5, "centre_eV": -2.63, "lower_mark_eV": -4.5, "upper_mark_eV": -1.1}}, "shares_within_0.3_eV_of_the_valence_band_top_percent": {"Ir 5d": 58, "Br 4p": 41, "the rest": 2}, "shares_within_0.3_eV_of_the_conduction_band_bottom_percent": {"Ir 5d": 50, "Br 4p": 41, "the rest": 9}, "shares_of_the_highest_filled_state_percent": {"Ir 5d": 56, "Br 4p": 43, "the rest": 1}, "shares_of_the_lowest_empty_state_percent": {"Ir 5d": 50, "Br 4p": 37, "the rest": 14}}, "structure": {"cell": {"a": 6.863, "b": 7.374, "c": 12.195, "beta": 123.77}, "sites": [["Na", "2a", 0, 0, 0], ["Na", "4e", 0.2099, 0.0986, 0.7478], ["Ir", "2d", 0.5, 0, 0.5], ["Br", "4e", 0.1364, 0.1701, 0.4355], ["Br", "4e", 0.277, 0.7078, 0.4334], ["Br", "4e", 0.4086, 0.0414, 0.2719]], "relaxed_in": "r²SCAN+rVV10", "starting_structure": "a calculated one from the Alexandria database"}, "ground_state": {"method": "r²SCAN+rVV10", "program": "our DFT code", "energy_above_hull_meV_per_atom": 58, "magnetic_order": "none"}, "run_times": {"this_property": ["Our DFT code, r²SCAN+rVV10 single point with density of states (20 atoms, 48 k-points, 384-point k-mesh for the density of states): 76 s on 16 vCPUs (Intel Xeon)."]}}